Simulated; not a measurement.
{"formula": "HfSe3", "space_group": "P2_1/m", "property": "point defect", "of": {"defect": "F on Se's site", "site": ["Se", "2e", 0.7372, 0.25, 0.4469]}, "method": {"name": "r²SCAN+rVV10 supercell at one k-point, searched from several starting structures in PBEsol, corrected for its size, and set against HSE06's band edges", "program": "VASP 6.6.1, with our DFT code for the band edges and the permittivity, and pydefect 0.10.1 for the correction", "known_error": "Twenty donors' levels were 0.15 eV from measured ones on average, but the seven deeper than 0.1 eV were 0.4 off and the worst 1.4; formation energies were 0.5 eV off for Schottky and Frenkel pairs, nearly all in halides, and a like calculation of neutral oxygen vacancies was 0.8 eV off."}, "notes": ["Charges from +1 to −3 were calculated, in a supercell of 48 atoms whose images lie 10.3 Å apart. There, at one mean-value k-point, away from Γ, VASP relaxed 18 defect structures with PBEsol, and then, with r²SCAN+rVV10, the best at each charge that the defect held. A relaxation stops, often at its first step in the second functional, once it is predicted to gain under 4 meV more in the first or 8 meV in the second, and that gain is counted. One that runs out of steps may have up to 50 meV left. The size correction (after Kumagai and Oba) uses a static permittivity of 6.7 to 16.5 by axis. Of three sites it is on the one that is lowest at a charge of +1, by 0.54 and 0.54 eV in PBEsol. Its other charges were started only there, and on another site its levels may differ.", "F₂ is taken as no richer than at 1000 K and 1 bar, and all else is at 0 K.", "A DX centre isn't ruled out, since the search has missed that deep state of charge −1 in other such donors. Only the nearest neighbours are listed, so longer bonds may be left out.", "The remaining notes are on the crystal's structure and ground state.", "With spin–orbit coupling a gap in r²SCAN+rVV10 is usually too narrow, so it needn't be nearer the real one than the gap without."], "caution": "Some of these results are doubtful; see the notes after them.", "structure": {"cell": {"a": 5.404, "b": 3.726, "c": 9.464, "beta": 97.66}, "sites": [["Hf", "2e", 0.214, 0.25, 0.3435], ["Se", "2e", 0.047, 0.25, 0.8259], ["Se", "2e", 0.6117, 0.25, 0.8307], ["Se", "2e", 0.7372, 0.25, 0.4469]], "relaxed_in": "r²SCAN+rVV10", "starting_structure": "a calculated one from the Materials Project"}, "values": {"host_band_gap_eV": 0.94, "stable_charges": [1, 0], "transition_levels": [{"charges": "+1/0", "above_valence_band_eV": 0.9, "below_conduction_band_eV": 0.04, "kind": "shallow donor"}], "formation_energy_with_fermi_level_at_valence_band_top_eV": {"+1": 0.86, "0": 1.76}, "formation_energy_with_fermi_level_in_mid_gap_eV": 1.33, "growth_for_these_energies": {"favours_the_defect": "most", "chemical_potentials_from_elements_at_0_K_eV": {"F": -4.02, "Se": -0.06}, "in_equilibrium_with": ["solid HfSe₂ from the Materials Project", "solid HfF₄ (structure by analogy)"]}}, "ground_state": {"method": "r²SCAN+rVV10", "program": "our DFT code", "energy_above_hull_meV_per_atom": 0, "magnetic_order": "none"}, "notes_on_the_results": {"notes": ["Aligned by the mean electrostatic potential, HSE06's valence-band top lies 0.20 eV below r²SCAN+rVV10's, and its conduction-band bottom 0.22 eV above r²SCAN+rVV10's, whose gap is 0.52 eV with the supercell's settings. These values leave out spin–orbit coupling, which narrows the ground state's gap by 0.11 eV. Unless it is said below, a deep level stays put while those edges move, so its depth changes by that edge's shift.", "The level (+1/0) is shallow: no deeper state of its electron was found by a search that began in PBEsol, and a hydrogen-like model with a calculated band mass of 0.42 free-electron masses binds it by roughly 0.041 eV.", "At a charge of +1, it has 2 Hf at 2.18 Å, where Se had 4 Hf at 2.71 to 2.88 Å, and lies 0.7 Å off the site.", "With the Fermi level at the valence-band top, the formation energy is 3.03 eV at a charge of −1 and 4.81 eV at −2. By these runs those charges are never stable, and in a larger cell the defect may not keep them.", "The remaining notes are on the crystal's structure and ground state.", "At its size, the gap in r²SCAN+rVV10 is typically 20 to 40% too narrow, by our tests, and can be under half the real one."]}, "run_times": {"this_property": ["Our DFT code, r²SCAN single point, 2 runs (8 atoms): 7 s (48 k-points) and 14 s (210 k-points) on 4 vCPUs (AMD EPYC).", "Our DFT code, r²SCAN single point with band energies (8 atoms, 126 k-points, bands at 191 k-points): 7 s on 16 vCPUs (AMD EPYC).", "Our DFT code, r²SCAN single point with band energies, 3 runs (8 atoms): from 10 s (126 k-points, bands at 19 k-points) to 12 s (126 k-points, bands at 24 k-points) on 4 vCPUs (AMD EPYC), summing to 33 s.", "Our DFT code, HSE06 single point with band energies (8 atoms, 80 k-points, bands at 4 k-points): 2.0 min on 16 vCPUs (Intel Xeon).", "Our DFT code, r²SCAN DFPT Γ-point phonons, permittivity and Born charges with their ground state (8 atoms, 126 k-points, 840-point k-mesh for the density and further k-points of its own for the field's response): 11 min on 16 vCPUs (AMD EPYC).", "pydefect, finite-size charge corrections, 19 runs: 2 to 4 s each on 4 vCPUs, summing to 40 s.", "Its runs, timed or not, include those on the perfect crystal, and any on an element, but not those behind its hull of competing phases."]}}